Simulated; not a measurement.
{"formula": "BaGa2UCl8", "space_group": "Pmmm", "property": "electric field gradients and quadrupole couplings", "method": {"name": "r²SCAN+rVV10", "program": "dft", "known_error": "In our tests on 74 crystals, none a known magnet or with a U, 83 quadrupole couplings lay typically 10% from the measured ones, but small ones can be far off, and in four salts with nearly degenerate d orbitals Fe's Mössbauer splittings were mostly 1.6 to 3 times too large."}, "notes": ["The gradients are for atoms at rest. Vzz is the tensor's principal value of largest size. A coupling is the size of eQVzz/h, for the isotope's tabulated quadrupole moment Q (Stone, IAEA, INDC(NDS)-0833, 2021). A site's number counts its element's sites in the structure's order.", "Spin–orbit coupling is left out, which can move the gradients at and beside U. In our tests it moved some heavy elements' by next to nothing, and Bi's in Bi₂Se₃ by over half.", "The gradients are those of the magnetic state, whose order, uneven filling of the orbitals or slight distortion can give a site a gradient or an asymmetry that the structure's symmetry forbids. Where it makes a site's atoms differ, the largest is given. An NQR line leaves out the hyperfine field of that order, which would split it.", "The remaining notes are on the crystal's structure and ground state.", "A partly filled 5f shell has several states in r²SCAN, and a calculation can end in one that is up to 0.1 eV per atom above the lowest, with another gap and another ranking of the magnetic orders. In our tests against measurement, r²SCAN bound uranium's fluorides and chlorides too strongly, by 0.06 to 0.24 eV per atom, and most at its highest valences.", "The ground state's moments on uranium are the spins alone, without the orbital moments that spin–orbit coupling brings. The real moments on uranium, and their order, may be quite different, or they may vanish.", "r²SCAN puts the filled 5f levels of uranium too high and the empty ones too low, so the real gap may be much wider than r²SCAN's, as it was by 1.5 to 2 eV in our tests of three dioxides.", "With spin–orbit coupling a gap in r²SCAN+rVV10 is usually too narrow, so it needn't be nearer the real one than the gap without.", "r²SCAN+rVV10 can choose the wrong magnetic order, or give one to a crystal that really has none."], "caution": "Some of these results are doubtful; see the notes after them.", "values": {"sites": {"Ba": {"Vzz_1e21_V_per_m2": 4.55, "asymmetry": 0.89, "isotope": "137Ba", "quadrupole_coupling_size_MHz": 25.9, "highest_NQR_line_MHz": 14.6}, "Ga": {"Vzz_1e21_V_per_m2": 1.75, "asymmetry": 0.68, "isotope": "69Ga", "quadrupole_coupling_size_MHz": 7.24, "highest_NQR_line_MHz": 3.89}, "U": {"Vzz_1e21_V_per_m2": null}, "Cl1": {"Vzz_1e21_V_per_m2": 1.39, "asymmetry": 0.36, "Vzz_axis": "along c", "isotope": "35Cl", "quadrupole_coupling_size_MHz": 2.76, "highest_NQR_line_MHz": 1.41}, "Cl2": {"Vzz_1e21_V_per_m2": 6.46, "asymmetry": 0.68, "Vzz_axis": "along a", "isotope": "35Cl", "quadrupole_coupling_size_MHz": 12.8, "highest_NQR_line_MHz": 6.84}, "Cl3": {"Vzz_1e21_V_per_m2": 5.49, "asymmetry": 0.26, "Vzz_axis": "towards a neighbouring U", "isotope": "35Cl", "quadrupole_coupling_size_MHz": 10.8, "highest_NQR_line_MHz": 5.48}}}, "structure": {"cell": {"a": 4.901, "b": 7.141, "c": 9.637}, "sites": [["Ba", "1a", 0, 0, 0], ["Ga", "2t", 0.5, 0.5, 0.2407], ["U", "1c", 0, 0, 0.5], ["Cl", "2o", 0.5, 0.2606, 0], ["Cl", "2p", 0.5, 0.2131, 0.5], ["Cl", "4u", 0, 0.2351, 0.2804]], "relaxed_in": "r²SCAN+rVV10", "starting_structure": "a calculated one from the Alexandria database"}, "ground_state": {"method": "r²SCAN+rVV10", "program": "dft", "energy_above_hull_meV_per_atom": 132, "magnetic_order": "ferromagnetic", "kind_of_order_is_decided_in_this_method": false}, "notes_on_the_results": {"notes": ["In 10²¹ V/m², Vzz comes out as −7.42 (asymmetry 0.71) at U. That isn't given as a value, since the f shell may be partly filled, and this calculation can't be relied on for which of its orbitals are filled.", "By Löwdin's projections, Cl1's p orbital along the axis of Vzz holds 1.80 electrons, and the two across it 1.83 each on average; Cl2's p orbital along the axis of Vzz holds 1.71 electrons, and the two across it 1.82 each on average; Cl3's p orbital along the axis of Vzz holds 1.71 electrons, and the two across it 1.82 each on average. These counts move charge from anions to cations, so they compare only between sites with like neighbours, and to about 0.03 electron. In our tests an imbalance of under 0.2 electron followed the gradient poorly.", "Where the asymmetry is near 1, Vzz's sign and axis say little.", "The remaining notes are on the crystal's structure and ground state.", "The crystal's relaxation moved far from the starting structure.", "The crystal's relaxation began in space group P2/m with 12 atoms in the primitive cell, and ended within 0.03 Å of the higher symmetry of space group Pmmm.", "The crystal's strongest bonds, judged by their lengths, formed layers before its relaxation, and now form a three-dimensional network.", "The magnetic order is undecided, since the lowest states are too close to rank with confidence.", "The gap depends on the order: in r²SCAN+rVV10 and on the same k-points, another state, with opposed spins and no net moment, has a gap that is 0.06 eV wider."]}, "run_times": {"this_property": ["r²SCAN+rVV10 single point with electric field gradients (12 atoms, 120 k-points, spin-polarised): 53 s on 16 vCPUs (Intel Xeon).", "r²SCAN+rVV10 single point (12 atoms, 120 k-points, spin-polarised): 62 s on 16 vCPUs (Intel Xeon).", "Together these used 31 vCPU-minutes."]}}